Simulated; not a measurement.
{"formula": "Rb5OIBr2", "space_group": "Immm", "property": "refractive index and optical absorption", "method": {"name": "r²SCAN+rVV10 by independent particles, moved to HSE06's gap, without excitons, local fields, phonons or spin–orbit coupling", "program": "dft", "known_error": "In our tests on 54 crystals with direct gaps over 1.2 eV, it missed the refractive index measured below the gap by 3% on average, while Abbe numbers were about a quarter too high, and absorption near the edge was often only half the measured."}, "notes": ["If p, d or f levels of I form a band edge, spin–orbit coupling mixes them, which can brighten a weak or forbidden transition, though not one that parity forbids, and can shrink the spread between polarisations.", "The onsets share the error of HSE06's gap. In our tests on 150 semiconductors to which it gave 1 to 4 eV, HSE06 missed the measured gap by 0.3 eV on average, and was up to about 1 eV too narrow in ionic ones.", "The remaining notes are on the crystal's structure and ground state.", "The gap in r²SCAN+rVV10 is typically 20 to 30% too narrow, by our tests."], "caution": "Some of these results are doubtful; see the notes after them.", "values": {"refractive_index_at_long_wavelengths": 1.64, "electronic_permittivity": 2.69, "refractive_index_at_589_nm": 1.68, "refractive_index_at_589_nm_by_polarisation": {"along a": 1.68, "along b": 1.69, "along c": 1.68}, "birefringence_at_long_wavelengths": 0.016, "birefringence_at_589_nm": 0.01, "abbe_number": null, "onset_of_direct_absorption_at_1_per_μm_eV": 2.89, "onset_above_band_gap_eV": 0.82, "onset_of_direct_absorption_at_10_per_μm_eV": 5.57, "direct_absorption_at_589_nm_per_μm": 0.093, "efficiency_of_an_ideal_solar_cell_0.5_μm_thick_by_direct_absorption_percent": 6.1}, "structure": {"cell": {"a": 5.365, "b": 7.845, "c": 16.227}, "sites": [["Rb", "2a", 0, 0, 0], ["Rb", "8l", 0, 0.2652, 0.3777], ["O", "2b", 0, 0.5, 0.5], ["I", "2d", 0.5, 0, 0.5], ["Br", "4i", 0, 0, 0.2085]], "relaxed_in": "r²SCAN+rVV10", "starting_structure": "a calculated one from the Alexandria database"}, "ground_state": {"method": "r²SCAN+rVV10", "program": "dft", "energy_above_hull_meV_per_atom": 14, "magnetic_order": "none"}, "notes_on_the_results": {"notes": ["Every transition is moved up by 0.87 eV, which makes the least direct gap 2.06 eV, as in HSE06. That is also its band gap.", "The transition across r²SCAN+rVV10's least direct gap, at Γ, is weak: its Kane energy 2|p|²/m is 0.05 eV, as a mean over polarisations (0.15 along a, 0.00 along b and 0.00 along c). No transition at that point up to 3.0 eV higher has a mean Kane energy of 1 eV.", "Direct absorption that is under 1 per μm, but can still matter in a thick piece, begins at the least direct gap of 2.06 eV.", "Some polarisation reaches 1 per μm at 2.75 eV, and at 4.09 eV all of them do, a spread of 1.33 eV. By axis, it is first reached at 4.09 eV along a, 2.75 eV along b and 2.80 eV along c. In between, the strongest absorption falls back to 1.6 per μm, at 4.00 eV.", "Up to 9 eV, the mean ε₂, smoothed by 0.1 eV, has a peak of 4.0 at 8.0 eV.", "Light of 589 nm lies above the direct gap, so the index there is the real part of a complex one, which we haven't tested and which can change fast with the wavelength. The mean index rises by 0.0292 from 656 to 486 nm, for an Abbe number of 23.4, which doesn't count, since the crystal absorbs at or near those wavelengths.", "Sunlight (AM1.5G) offers 13.2 mA/cm² above the band gap of 2.06 eV, of which a film 500 nm thick on a mirror, with no reflection at its front, absorbs 3.9. With only the radiative loss of a perfect absorber with that gap, a film's efficiency would be 6.1%."]}, "run_times": {"this_property": ["HSE06 single point with band energies (9 atoms, 48 k-points, bands at 1 k-point): 10 s on 16 vCPUs (Intel Xeon).", "r²SCAN+rVV10 single point with independent-particle optics (9 atoms, 48 k-points, 99 bands, k·p interpolation between the k-points): 66 s on 4 vCPUs (Intel Xeon).", "r²SCAN+rVV10 single point with independent-particle optics (9 atoms, 48 k-points, 1 k-point for the optics, 17 empty bands): 39 s on 4 vCPUs (Intel Xeon).", "Together these used 9.7 vCPU-minutes."]}}